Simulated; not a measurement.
{"formula": "CaIrSn2", "space_group": "Cmcm", "property": "Raman spectrum", "method": {"name": "harmonic modes at Γ, from force constants by perturbation theory in r²SCAN", "program": "The DFT code, with our own scripts for the modes and their symmetries", "known_error": "In our tests on 8 metals, half of 23 measured Raman lines were met within 2.1%, but three were 13 to 15% off."}, "notes": ["The lines' areas aren't calculated.", "The k-points can move a metal's low modes far: in our tests a denser mesh raised one by half in one metal, and made a large imaginary one real in another.", "The values leave out spin–orbit coupling."], "caution": "Some of these results are doubtful; see the notes after them.", "structure": {"cell": {"a": 4.328, "b": 10.851, "c": 7.579}, "sites": [["Ca", "4c", 0, 0.0676, 0.25], ["Ir", "4c", 0, 0.7884, 0.25], ["Sn", "8f", 0, 0.3549, 0.0469]], "relaxed_in": "r²SCAN", "starting_structure": "a calculated one from the Materials Project"}, "values": {"lines_allowed_by_symmetry": 12, "strongest_line_cm-1": null, "strongest_line_percent_of_area": null, "strongest_line_efficiency_1e-9_per_cm_per_sr": null, "total_efficiency_1e-9_per_cm_per_sr": null, "lines": [{"frequency_cm-1": 80, "symmetry": "B1g", "kinetic_energy_and_motion": "Ir 70%, Sn 29%"}, {"frequency_cm-1": 94, "symmetry": "Ag", "kinetic_energy_and_motion": "Ir 92%"}, {"frequency_cm-1": 101, "symmetry": "B3g", "kinetic_energy_and_motion": "Sn 87%"}, {"frequency_cm-1": 110, "symmetry": "B3g", "kinetic_energy_and_motion": "Ir 64%, Sn 33%"}, {"frequency_cm-1": 129, "symmetry": "Ag", "kinetic_energy_and_motion": "Sn 82%, Ca 17%"}, {"frequency_cm-1": 141, "symmetry": "B2g", "kinetic_energy_and_motion": "Sn 100%"}, {"frequency_cm-1": 146, "symmetry": "B1g", "kinetic_energy_and_motion": "Ca 48%, Sn 33%, Ir 19%"}, {"frequency_cm-1": 156, "symmetry": "B3g", "kinetic_energy_and_motion": "Sn 67%, Ir 31%"}, {"frequency_cm-1": 163, "symmetry": "Ag", "kinetic_energy_and_motion": "Sn 84%"}, {"frequency_cm-1": 183, "symmetry": "B3g", "kinetic_energy_and_motion": "Ca 83%"}, {"frequency_cm-1": 186, "symmetry": "B1g", "kinetic_energy_and_motion": "Ca 51%, Sn 38%"}, {"frequency_cm-1": 205, "symmetry": "Ag", "kinetic_energy_and_motion": "Ca 65%, Sn 30%"}], "optical_modes_by_where_symmetry_allows_them": {"Raman": "4Ag + 3B1g + B2g + 4B3g", "infrared": "3B1u + 3B2u + 2B3u", "neither Raman nor infrared": "Au"}}, "ground_state": {"method": "r²SCAN", "program": "dft", "energy_above_hull_meV_per_atom": 0, "magnetic_order": "none"}, "notes_on_the_results": {"notes": ["In r²SCAN the crystal has no gap, so any laser would be in resonance.", "A separate calculation of its harmonic spectrum, by frozen waves, found no imaginary mode at its own wavevectors."]}, "run_times": {"this_property": ["r²SCAN DFPT Γ-point phonons with their ground state (8 atoms, 540 k-points): 9.7 min on 16 vCPUs (AMD EPYC)."]}}